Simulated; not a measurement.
{"formula": "Pd2Al", "space_group": "Pnma", "property": "relaxed structure and ground state", "method": {"name": "vdW-DF3-opt2", "program": "VASP 6.6.1", "in_general": "The crystal is relaxed with density functional theory in VASP, a plane-wave PAW code, using vdW-DF3-opt2, a nonlocal van der Waals functional, with spin. DFT starts from a learned potential's guess (PET-MAD or PET-OMat) where that lies near the starting structure, and from the starting structure too where the guess goes far. A few collinear magnetic orders are tried wherever a moment survives, and the relaxation keeps the starting symmetry unless such an order lowers it. All this is at 0 K, for perfectly ordered crystals, without zero-point energy, spin–orbit coupling or a Hubbard U. VASP gives the energies, forces and stresses, and our own optimiser moves the atoms and the cell, with the stress corrected for the finite cutoff."}, "structure": {"cell": {"a": 5.44, "b": 4.07, "c": 7.815}, "sites": [["Pd", "4c", 0.0419, 0.25, 0.2112], ["Pd", "4c", 0.1651, 0.25, 0.5667], ["Al", "4c", 0.1966, 0.25, 0.8946]], "relaxed_in": "vdW-DF3-opt2", "starting_structure": "a calculated one from the Materials Project", "before_relaxation": {"space_group": "Pnma", "cell": {"a": 5.42, "b": 4.072, "c": 7.813}, "sites": [["Pd", "4c", 0.0426, 0.25, 0.2118], ["Pd", "4c", 0.1658, 0.25, 0.5661], ["Al", "4c", 0.1946, 0.25, 0.8949]]}}, "values": {"volume_Å3_per_atom": 14.42, "density_g_per_cm3": 9.21, "formation_energy_eV_per_atom": -0.833, "band_gap_eV": 0.0, "magnetic_order": "none"}, "notes_on_the_results": {"notes": ["Relaxed Pd₂Al: space group Pnma, 12 atoms in the primitive cell, 14.42 Å³ per atom, 9.21 g/cm³", "Neighbours: Pd1 has 5 Al (2 at 2.55, 1 at 2.61 and 2 at 2.87 Å) and 8 Pd at 2.79 to 2.99 Å. Pd2 has 5 Al (2 at 2.55, 2 at 2.57 and 1 at 2.91 Å) and 8 Pd at 2.82 to 2.99 Å. Al has 10 Pd at 2.55 to 2.91 Å. The shortest Al–Al distance is 3.38 Å.", "Formation energy: −0.833 eV per atom, from fcc Pd (space group Fm-3m, ferromagnetic in vdW-DF3-opt2, unlike the real metal) and fcc Al (space group Fm-3m).", "Magnetism: no moments. No lower state came from starting with parallel spins.", "Band gap (vdW-DF3-opt2): none, so it is a metal. The density of states at the Fermi level, averaged over about 0.1 eV, is 0.41 per eV per atom."]}, "run_times": {"this_calculation": ["VASP, vdW-DF3-opt2 single point, 4 runs (12 atoms): from 50 s (140 k-points, light settings) to 2.7 min (280 k-points) on 16 vCPUs (AMD EPYC), summing to 7.5 min.", "The learned potential PET-OMat, finite-difference Hessian to precondition DFT's relaxation (12 atoms): 10 s on 4 vCPUs (AMD EPYC).", "VASP, vdW-DF3-opt2 relaxation (12 atoms, 120 k-points, 4 steps): 5.5 min on 16 vCPUs (AMD EPYC).", "VASP, vdW-DF3-opt2 single point with band energies (12 atoms, 280 k-points, bands at 150 k-points): 5.8 min on 16 vCPUs (AMD EPYC).", "Together these used 5.0 vCPU-hours."]}}